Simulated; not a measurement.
{"formula": "InNbO4", "space_group": "P2/c", "property": "the elastic constants, and the bulk, shear and Young's moduli", "method": {"name": "small strains, starting from the crystal as relaxed in optB86b-vdW", "program": "VASP 6.6.1", "run_in": "optB86b-vdW", "as_run": ["VASP strained the relaxed crystal, in optB86b-vdW."], "in_general": "The cell is strained slightly along each independent direction, its atoms are relaxed, and the elastic constants are read from the stresses, in the ground state's own method and magnetic order. The moduli are Hill's means for a dense polycrystal at 0 K. They say how a perfect crystal gives at first, and nothing of when it yields or breaks. Our DFT code, VASP or ABINIT gives the forces and stresses, and our own scripts fit the constants to them. Outside our DFT code they also relax the atoms, and they correct VASP's stress for its cutoff."}, "notes": ["VASP strained the relaxed crystal, in optB86b-vdW."], "structure": {"cell": {"a": 4.867, "b": 5.825, "c": 5.169, "beta": 91.02}, "sites": [["In", "2e", 0, 0.1816, 0.25], ["Nb", "2f", 0.5, 0.6774, 0.25], ["O", "4g", 0.2415, 0.1181, 0.5987], ["O", "4g", 0.2846, 0.3987, 0.0613]], "relaxed_in": "optB86b-vdW", "starting_structure": "a measured one from the Crystallography Open Database"}, "values": {"bulk_modulus_in_GPa": 169, "shear_modulus_in_GPa": 63, "Young's_modulus_in_GPa": 169}, "notes_on_the_results": {"notes": ["Elastic constants in GPa (atoms relaxed under strains of about 1%, x along a and y in the plane of a and b): C₁₁ = 245, C₁₂ = 143, C₁₃ = 142, C₂₂ = 232, C₂₃ = 105, C₃₃ = 271, C₄₄ = 66.4, C₅₅ = 85.3, C₆₆ = 57.4, C₁₅ = 1.3, C₂₅ = −9.1, C₃₅ = 18.0, C₄₆ = −12.7.", "A polycrystal, by Hill's mean: bulk modulus 169 GPa, shear modulus 63.3 GPa, Young's modulus 169 GPa, Poisson's ratio 0.33."]}, "run_times": {"this_calculation": ["The learned potential PET-OMat, finite-difference Hessian to precondition DFT's relaxation, 9 runs (12 atoms): 10 to 12 s each on 4 vCPUs (AMD EPYC), summing to 97 s.", "VASP, optB86b-vdW relaxation in a fixed cell for the elastic constants, 9 runs (12 atoms, 128 k-points): from 3.3 min (2 steps) to 9.4 min (4 steps) on 16 vCPUs, summing to 55 min.", "Together these used 15 vCPU-hours."]}}